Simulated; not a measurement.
{"formula": "SrLaAuSeS2", "space_group": "Cmcm", "property": "Mössbauer parameters", "of": {"nucleus": "197Au"}, "method": {"name": "r²SCAN+rVV10", "program": "dft", "known_error": "Those of linear gold(I) were 11 to 38% too small, and those of square-planar gold(III) up to 1.9 mm/s off, most of all where the measured one is near zero."}, "notes": ["Spin–orbit coupling is left out, which can move the gradients at and beside Au. In our tests it moved some heavy elements' by next to nothing, and Bi's in Bi₂Se₃ by over half.", "Where the asymmetry is near 1, the signs and Vzz's axis say little.", "The remaining notes are on the crystal's structure and ground state.", "The gap in r²SCAN+rVV10 is typically 20 to 30% too narrow, by our tests."], "structure": {"cell": {"a": 4.129, "b": 13.545, "c": 10.956}, "sites": [["Sr", "4c", 0, 0.2349, 0.25], ["La", "4a", 0, 0, 0], ["Au", "4c", 0, 0.5293, 0.25], ["Se", "4c", 0, 0.9037, 0.25], ["S", "8f", 0, 0.3589, 0.57]], "relaxed_in": "r²SCAN+rVV10", "starting_structure": "a calculated one from the Open Quantum Materials Database"}, "values": {"sites": {"Au": {"isomer_shift_mm_per_s": null, "quadrupole_splitting_mm_per_s": 1.6, "Vzz_1e21_V_per_m2": 13.5, "asymmetry": 0.87, "Vzz_axis": "along a"}}}, "ground_state": {"method": "r²SCAN+rVV10", "program": "dft", "energy_above_hull_meV_per_atom": 104, "magnetic_order": "none"}, "notes_on_the_results": {"notes": ["The parameters are for atoms at rest. Velocities are for the γ ray of 77.3 keV. The splitting has the sign of eQVzz, for the ground level's tabulated quadrupole moment Q of +547 mb (Stone, IAEA, INDC(NDS)-0833, 2021).", "At Au the isomer shift comes out as −0.80 mm/s.", "By Löwdin's projections in the DFT code, Au's d orbitals hold 9.69 electrons, and dxy + dx²−y² − (dxz + dyz)/2 − dz² is −0.02, with z along the axis of Vzz. These counts move charge from anions to cations, so they compare only between sites with like neighbours, and to about 0.03 electron. A positive imbalance makes Vzz more positive, but uneven p orbitals, which aren't counted, often outweigh it.", "The isomer shift is against a source in Pt, from the density at the nucleus by a straight line that is fitted to the measured shifts of 12 sites. It misses those by nearly a fifth of their range, so the shift isn't given as a value."]}, "run_times": {"this_property": ["r²SCAN+rVV10 single point with electric field gradients (12 atoms, 144 k-points): 18 s on 4 vCPUs (Intel Xeon).", "r²SCAN+rVV10 single point (12 atoms, 144 k-points): 34 s on 4 vCPUs (AMD EPYC).", "Together these used 3.5 vCPU-minutes."]}}